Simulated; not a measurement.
{"formula": "C16H24AgKN4O12", "space_group": "I4/m", "property": "orbital make-up of the electronic states", "method": {"name": "r²SCAN+rVV10, with Löwdin's projections of the states", "program": "our DFT code", "known_error": "In our tests on 61 crystals, our DFT code and VASP agreed within 0.05 eV on a centre and 1 point on a share nine times in ten, but another choice of orbitals often changes a share by 10 to 60% of itself, and typically moves a centre by 0.1 eV, or by 0.3 for an early metal's d and 0.7 for a metal's p."}, "notes": ["Our DFT code projects the states on free atoms' orbitals, made orthogonal by Löwdin's method, and our own script averages over energy, so counts and shares are approximate.", "A shell's centre is the mean energy of the middle 80% of its filled states, over all its element's atoms, and its marks are the means around their 10% and 90% points. Its count includes its share of the bonds, so a formally empty shell has one too.", "Energies are from the valence-band top, and states are counted down to −12 eV, or −17 for K 3p. A shell may have gaps between its marks, so its centre is a mean and needn't be a level. Weight in a distant band can pull a mark far out, and the centre too.", "The shares of the highest filled and the lowest empty state are means over any states that are degenerate with them. Those within 0.3 eV can differ, since a flatter band nearby can outweigh that state.", "The rest of the states lies in shells that aren't named, such as most elements' outer s, or in no orbital, as between the atoms. Most metals' empty p shells aren't projected on, so their neighbours' counts and shares take in part of that weight.", "The remaining notes are on the crystal's structure and ground state.", "r²SCAN+rVV10 puts Cu's and Ag's filled d levels too high, so such a compound's gap is typically 0.6 to 1.1 eV too narrow, and can close."], "caution": "Some of these results are doubtful; see the notes after them.", "values": {"filled_shells": {"K 3p": {"electrons_per_atom": 6.0, "centre_eV": -11.38, "lower_mark_eV": -11.6, "upper_mark_eV": -11.3}, "Ag 4d": {"electrons_per_atom": 9.2, "centre_eV": -4.36, "lower_mark_eV": -7.2, "upper_mark_eV": -2.6}, "C 2p": {"electrons_per_atom": 2.5, "centre_eV": -4.93, "lower_mark_eV": -9.2, "upper_mark_eV": -2.0}, "O 2p": {"electrons_per_atom": 4.8, "centre_eV": -2.89, "lower_mark_eV": -6.3, "upper_mark_eV": -0.4}, "N 2p": {"electrons_per_atom": 3.9, "centre_eV": -4.74, "lower_mark_eV": -10.0, "upper_mark_eV": -0.6}, "H 1s": {"electrons_per_atom": 0.6, "centre_eV": -5.1, "lower_mark_eV": -9.6, "upper_mark_eV": -2.3}}, "shares_within_0.3_eV_of_the_valence_band_top_percent": {"O 2p": 76, "C 2p": 12, "N 2p": 8, "H 1s": 2, "the rest": 3}, "shares_within_0.3_eV_of_the_conduction_band_bottom_percent": {"N 2p": 42, "Ag 4d": 31, "C 2p": 9, "O 2p": 2, "H 1s": 1, "the rest": 15}, "shares_of_the_highest_filled_state_percent": {"O 2p": 76, "C 2p": 12, "N 2p": 8, "H 1s": 2, "the rest": 2}, "shares_of_the_lowest_empty_state_percent": {"N 2p": 42, "Ag 4d": 31, "C 2p": 9, "O 2p": 2, "H 1s": 1, "the rest": 16}}, "structure": {"cell": {"a": 11.242, "c": 8.331}, "sites": [["K", "2a", 0, 0, 0], ["Ag", "2b", 0, 0, 0.5], ["C", "16i", 0.0877, 0.2288, 0.3638], ["C", "16i", 0.1335, 0.3506, 0.4085], ["O", "8h", 0.1445, 0.3568, 0], ["O", "16i", 0.0735, 0.1898, 0.2275], ["N", "8h", 0.3337, 0.5641, 0], ["H", "16i", 0.0737, 0.4175, 0.3586], ["H", "16i", 0.1211, 0.3064, 0.0898], ["H", "16i", 0.1362, 0.7213, 0.1446]], "relaxed_in": "r²SCAN+rVV10", "starting_structure": "a measured one from the Crystallography Open Database"}, "ground_state": {"method": "r²SCAN+rVV10", "program": "our DFT code", "energy_above_hull_meV_per_atom": 162, "magnetic_order": "none"}, "notes_on_the_results": {"notes": ["What a shell has below the lowest energy that is counted, as in the 2s bands of N, O and F, is left out, so its count can be short. That limit may run through a band here, so the marks and centres of N 2p may depend on it.", "The highest energy at which K 3p holds most of the states is −11.27 eV, and the next band begins 1.40 eV above that.", "The remaining notes are on the crystal's structure and ground state.", "Its volume ends 6% smaller than in the measured structure from which it began. The calculation leaves out thermal and zero-point expansion."]}, "run_times": {"this_property": ["Our DFT code, r²SCAN+rVV10 single point with density of states (58 atoms, 4×4×4 k-mesh, 9×9×9 k-mesh for the density of states): 87 s on 16 vCPUs (AMD EPYC)."]}}